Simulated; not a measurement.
{"formula": "BaHg2TcF8", "space_group": "P-1", "property": "band gap", "method": {"name": "HSE06, without phonons or spin–orbit coupling", "program": "dft", "known_error": "In our one test on a magnet of a 4d or 5d metal HSE06's gap was about 2 eV wider than the measured one, and in 44 magnetic insulators of 3d metals it missed by 0.7 eV on average."}, "notes": ["Whether the gap is direct is judged in the zone of the magnetic cell, which is twice as large as the crystal's primitive cell and folds its bands.", "Excitations within a partly filled d shell can absorb light far below this gap.", "Spin–orbit coupling, which is left out, may change this gap.", "The remaining notes are on the crystal's structure and ground state.", "r²SCAN can choose the wrong magnetic order, or give one to a crystal that really has none."], "caution": "The crystal's structure or ground state is in some doubt; see the notes after the results.", "values": {"band_gap_eV": 4.13, "gap_type": "direct", "least_direct_gap_eV": 4.13, "band_gap_with_spin_orbit_eV": null}, "structure": {"cell": {"a": 4.567, "b": 7.383, "c": 7.4, "alpha": 76.93, "beta": 72.41, "gamma": 80.44}, "sites": [["Ba", "1a", 0, 0, 0], ["Hg", "2i", 0.4922, 0.3939, 0.66], ["Tc", "1b", 0, 0, 0.5], ["F", "2i", 0.045, 0.1956, 0.6291], ["F", "2i", 0.1074, 0.8109, 0.7054], ["F", "2i", 0.4154, -0.0099, 0.3322], ["F", "2i", 0.543, 0.77, 0.0643]], "relaxed_in": "r²SCAN", "starting_structure": "a calculated one from the Alexandria database"}, "ground_state": {"method": "r²SCAN", "program": "dft", "energy_above_hull_meV_per_atom": 87, "band_gap_eV": 2.6, "band_gap_with_spin_orbit_eV": 2.54, "magnetic_order": "antiferromagnetic"}, "notes_on_the_results": {"notes": ["HSE06 with spin–orbit coupling isn't set up here for magnets. The change that the coupling makes in r²SCAN would leave a gap of 4.07 eV, but what it does to this partly filled shell there needn't hold in HSE06.", "The remaining notes are on the crystal's structure and ground state.", "The crystal's relaxation moved far from the starting structure."]}, "run_times": {"this_property": ["HSE06 single point with band energies (24 atoms, 3×3×3 k-mesh, bands at 10 k-points, spin-polarised): 81 s on 32 vCPUs (Intel Xeon)."]}}